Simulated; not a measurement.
{"series": "Wet etching by H₂SO₅, as an oxidant, with 3 further water molecules: Si–SiH₃, with H or OH on the centre", "what_changes": "the number of OH groups on the centre", "about": "These values are gathered from the members' own records, and the series may have further members that aren't given here. A pair of members is compared in the methods that have both. The methods disagree on it if two put it in opposite orders, each by more than any stated margin, and it's otherwise too close to tell if one is within that margin. Signs are counted likewise. A percentage is null where the mean size is within the margin. Agreement between methods doesn't show that they're right.", "quantities": [{"quantity": "the free-energy barrier at 25 °C, in kJ/mol, as the largest rise from the separate reactants, their complex or an intermediate", "methods_and_checks": ["Each cluster is a free molecule, whose name gives the bond that breaks after a dash, or as atoms 1 and 2 of its SMILES, and one step's rate isn't a film's etch rate. The functionals' values are def2-TZVPD single points by PySCF 2.15.1, in SMD water unless another continuum is named, on B3LYP-D4's structures, which a learned potential proposed, and with B3LYP-D4's vibrations. Any CCSD(T) is Psi4 1.11's DLPNO, with MP2's correction to the basis limit and ωB97M-V's solvation. The separate reactants are the cluster alone, and the etchant with its waters, each at 1 mol/L but for water, which is pure. Every method's barrier is along the path whose top is the lowest found by ωB97M-V, though it may start from a minimum beside that path, and every method's highest free energy is on that same path, which needn't be the lowest by the other methods. These calculations missed their check against measurements. ωB97M-V's barriers are 13 kJ/mol (17%) off on average for molecules in water, and order 49 of 53 clearly different pairs rightly, but its differences are about as far off as the measured ones are large. Against films' etch rates it's 27 kJ/mol (30%) off for Si, Ge and their compounds, and 44 (54%) too low for metals' oxides. It orders only 24 of 35 clear pairs of films rightly, and wrongly makes nitride faster than silica in dilute HF, and Ge slower than Si in H₂O₂.", "In our oxidations by peroxides, ωB97M-V is on average 14 kJ/mol (about 12% of the barrier) above CCSD(T) at 100 highest saddles whose O–O is over 1.7 Å, by up to 49, but on average level with it at 292 shorter ones. So a barrier with a long O–O is probably too high, and its choice between two mechanisms with unlike O–O lengths is unreliable.", "The products' complex is the lowest oxidised form that was found, which may lie further steps beyond the last saddle.", "The etchant's parts start together, and the cost of bringing them together from a dilute bath is left out."], "members": [{"member": "SiH₃–SiH₃", "note": "Oxidation in one step. Its zero leaves out the coming together of HSO₅⁻ and H₃O⁺ from a dilute bath, whose free energy is +20 kJ/mol by ωB97M-V at 1 mol/L, from three waters round each. Its record lists a doubt.", "ωB97M-V": 135.1, "PBE0-D3(BJ)": 118.1, "r²SCAN-D4": 90.2, "LC-ωPBE-D3(BJ)": 149.6, "CCSD(T)": 131.2, "ωB97M-V in C-PCM": 152.5}, {"member": "SiH₂(OH)–SiH₃", "note": "Oxidation in several steps. Its zero leaves out the coming together of HSO₅⁻ and H₃O⁺ from a dilute bath, whose free energy is +20 kJ/mol by ωB97M-V at 1 mol/L, from three waters round each.", "ωB97M-V": 86.8, "PBE0-D3(BJ)": 71.8, "r²SCAN-D4": 53.4, "LC-ωPBE-D3(BJ)": 103.7, "ωB97M-V in C-PCM": 97.4}, {"member": "SiH(OH)₂–SiH₃", "note": "Oxidation in one step. Its zero leaves out the coming together of HSO₅⁻ and H₃O⁺ from a dilute bath, whose free energy is +20 kJ/mol by ωB97M-V at 1 mol/L, from three waters round each.", "ωB97M-V": 80.8, "LC-ωPBE-D3(BJ)": 82.0, "ωB97M-V in C-PCM": 79.6}]}, {"quantity": "the path's highest free energy above the separate reactants at 25 °C, in kJ/mol", "methods_and_checks": ["Each cluster is a free molecule, whose name gives the bond that breaks after a dash, or as atoms 1 and 2 of its SMILES, and one step's rate isn't a film's etch rate. The functionals' values are def2-TZVPD single points by PySCF 2.15.1, in SMD water unless another continuum is named, on B3LYP-D4's structures, which a learned potential proposed, and with B3LYP-D4's vibrations. Any CCSD(T) is Psi4 1.11's DLPNO, with MP2's correction to the basis limit and ωB97M-V's solvation. The separate reactants are the cluster alone, and the etchant with its waters, each at 1 mol/L but for water, which is pure. Every method's barrier is along the path whose top is the lowest found by ωB97M-V, though it may start from a minimum beside that path, and every method's highest free energy is on that same path, which needn't be the lowest by the other methods. These calculations missed their check against measurements. ωB97M-V's barriers are 13 kJ/mol (17%) off on average for molecules in water, and order 49 of 53 clearly different pairs rightly, but its differences are about as far off as the measured ones are large. Against films' etch rates it's 27 kJ/mol (30%) off for Si, Ge and their compounds, and 44 (54%) too low for metals' oxides. It orders only 24 of 35 clear pairs of films rightly, and wrongly makes nitride faster than silica in dilute HF, and Ge slower than Si in H₂O₂.", "In our oxidations by peroxides, ωB97M-V is on average 14 kJ/mol (about 12% of the barrier) above CCSD(T) at 100 highest saddles whose O–O is over 1.7 Å, by up to 49, but on average level with it at 292 shorter ones. So a barrier with a long O–O is probably too high, and its choice between two mechanisms with unlike O–O lengths is unreliable.", "The products' complex is the lowest oxidised form that was found, which may lie further steps beyond the last saddle.", "The etchant's parts start together, and the cost of bringing them together from a dilute bath is left out."], "members": [{"member": "SiH₃–SiH₃", "ωB97M-V": 135.1, "PBE0-D3(BJ)": 118.1, "r²SCAN-D4": 90.2, "LC-ωPBE-D3(BJ)": 149.6, "CCSD(T)": 131.2, "ωB97M-V in C-PCM": 152.5}, {"member": "SiH₂(OH)–SiH₃", "ωB97M-V": 86.8, "PBE0-D3(BJ)": 71.8, "r²SCAN-D4": 53.4, "LC-ωPBE-D3(BJ)": 103.7, "ωB97M-V in C-PCM": 97.4}, {"member": "SiH(OH)₂–SiH₃", "ωB97M-V": 80.8, "LC-ωPBE-D3(BJ)": 82.0, "ωB97M-V in C-PCM": 79.6}]}, {"quantity": "the free energy of the whole reaction with the neutral reagent, between separate molecules with no explicit water at 25 °C, in kJ/mol", "methods_and_checks": ["Each cluster is a free molecule, whose name gives the bond that breaks after a dash, or as atoms 1 and 2 of its SMILES, and one step's rate isn't a film's etch rate. The functionals' values are def2-TZVPD single points by PySCF 2.15.1, in SMD water unless another continuum is named, on B3LYP-D4's structures, which a learned potential proposed, and with B3LYP-D4's vibrations. Any CCSD(T) is Psi4 1.11's DLPNO, with MP2's correction to the basis limit and ωB97M-V's solvation. The separate reactants are the cluster alone, and the etchant with its waters, each at 1 mol/L but for water, which is pure.", "Against eight measured equilibria, ωB97M-V's net reactions are 28 kJ/mol (109%) too favourable for the four in which HF replaces a borate's OH, and 6 (47%) off on average for the rest."], "members": [{"member": "SiH₃–SiH₃", "ωB97M-V": -524.9, "PBE0-D3(BJ)": -497.6, "r²SCAN-D4": -503.8, "LC-ωPBE-D3(BJ)": -516.6, "CCSD(T)": -531.9, "ωB97M-V in C-PCM": -526.2}, {"member": "SiH₂(OH)–SiH₃", "ωB97M-V": -559.2, "PBE0-D3(BJ)": -532.5, "r²SCAN-D4": -540.0, "LC-ωPBE-D3(BJ)": -550.5, "CCSD(T)": -566.6, "ωB97M-V in C-PCM": -560.4}, {"member": "SiH(OH)₂–SiH₃", "ωB97M-V": -571.4, "PBE0-D3(BJ)": -545.3, "r²SCAN-D4": -553.9, "LC-ωPBE-D3(BJ)": -562.6, "CCSD(T)": -579.2, "ωB97M-V in C-PCM": -572.7}], "agreement": {"margin": 4.0, "all methods": {"on_each_member's_sign": {"agree": 3, "disagree": 0}, "on_each_pair's_order": {"agree": 3, "disagree": 0}}, "PBE0-D3(BJ) against ωB97M-V": {"on_each_member's_sign": {"agree": 3, "disagree": 0}, "on_each_pair's_order": {"agree": 3, "disagree": 0}, "mean_difference": 26.7, "mean_absolute_difference_as_percent_of_the_mean_size": 4.8, "mean_absolute_difference_in_changes_between_members_as_percent_of_their_mean_size": 2.6}, "r²SCAN-D4 against ωB97M-V": {"on_each_member's_sign": {"agree": 3, "disagree": 0}, "on_each_pair's_order": {"agree": 3, "disagree": 0}, "mean_difference": 19.3, "mean_absolute_difference_as_percent_of_the_mean_size": 3.5, "mean_absolute_difference_in_changes_between_members_as_percent_of_their_mean_size": 7.7}, "LC-ωPBE-D3(BJ) against ωB97M-V": {"on_each_member's_sign": {"agree": 3, "disagree": 0}, "on_each_pair's_order": {"agree": 3, "disagree": 0}, "mean_difference": 8.6, "mean_absolute_difference_as_percent_of_the_mean_size": 1.6, "mean_absolute_difference_in_changes_between_members_as_percent_of_their_mean_size": 1.1}, "CCSD(T) against ωB97M-V": {"on_each_member's_sign": {"agree": 3, "disagree": 0}, "on_each_pair's_order": {"agree": 3, "disagree": 0}, "mean_difference": -7.4, "mean_absolute_difference_as_percent_of_the_mean_size": 1.3, "mean_absolute_difference_in_changes_between_members_as_percent_of_their_mean_size": 1.7}, "ωB97M-V in C-PCM against ωB97M-V": {"on_each_member's_sign": {"agree": 3, "disagree": 0}, "on_each_pair's_order": {"agree": 3, "disagree": 0}, "mean_difference": -1.27, "mean_absolute_difference_as_percent_of_the_mean_size": 0.2, "mean_absolute_difference_in_changes_between_members_as_percent_of_their_mean_size": 0.2}}}]}